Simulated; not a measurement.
{"property": "adsorption energy", "adsorbate": "InMe3", "adsorbate_name": "trimethylindium", "adsorbate_formula": "C3H9In", "surface": "bare Re(0001)", "series": ["Adsorption of the compounds MMe3 on bare Re(0001), changing the central atom M", "Adsorption of InMe3 on the close-packed faces of bare metals, changing the metal"], "definition": "The energy of the slab with one adsorbate, less those of the relaxed clean slab and the free adsorbate, so that a negative one means binding. It has no zero-point, thermal or spin–orbit term.", "method": "Plane-wave PAW DFT, with a dipole correction and Gaussian smearing of 0.2 eV, extrapolated to none. r²SCAN+rVV10 relaxed the slabs at a cutoff of 570 eV with a shifted 2×2 mesh, and their energies are single points with a Γ-centred 3×3 mesh. rev-vdW-DF2 and vdW-DF2 each relaxed the lowest structure and its references again, with no search of its own (so a looser form may be lower in it) and with the slab scaled to its own lattice, at 510 eV (570 for vdW-DF2). The free adsorbate is in a box, at Γ with 0.01 eV of smearing, relaxed from a conformer that the learned potential OrbMol chose. The DFT code's cutoffs are the middle of a smooth edge, and its single points have its search for lower electronic states. The slab's runs have no spin.", "slab": "The slab was cut from the bulk crystal, with 4 atomic layers. The lowest 2 are held at the bulk's places. Its cell has 64 Re, and one adsorbate on one side, which is 0.95 per nm².", "search": "The learned potential PET-MAD with D3 and another learned potential proposed poses from 240 starts and 48 further moves. DFT took a few steps in 20 trials, and went on to relax 6. The search was for the whole molecule, and didn't look for its reactions, whose products may lie much lower. Starts were put in contact, so a barrier may lie between the gas and a structure here.", "known_errors": "Against 21 measured energies of atoms, CH₃, CO and NO on late transition metals, most at a higher coverage than ours, r²SCAN+rVV10 failed our check. It missed them by 0.55 eV on average (23% of their mean), always binding too strongly, and changes between like cases by 0.14 eV (38%). The other methods' errors in the energies were 20% in rev-vdW-DF2, 8% in vdW-DF2 and 8% in RPBE. For CO and NO alone r²SCAN+rVV10's error was 51%, and it put CO on another site on 4 of 5 metals where it is measured on top. None of those adsorbates had In. Against the RPA on its own structures, on Cu, Ru, Mo and TiN, r²SCAN+rVV10 bound molecules more strongly by 0.42 eV on average (44%, in 38 cases), and atoms and radicals by 0.45 eV (12%, in 17). rev-vdW-DF2 did so by 21% and 13%. In 70 random cases, two searches that were at least as thorough as this one differed by over 0.05 eV in five (by up to 1.2 eV, or about 50%), and in a sixth only one of them found a minimum with the molecule whole. So a lower structure is missed in a few per cent or more. In 25 cases, 1.3 to 2 times the area moved the energy by 0.02 eV on average (1%), and 0.19 at most. On ten metallic faces two more held layers moved CO's and O's energies by 0.06 eV on average (2%), and by 0.13 at most.", "outcome": "No start stayed whole when DFT relaxed it, even one that began with no bond to the surface, so there is no value for the whole adsorbate. The rest is for the lowest product of those starts or of the same at other sites, which needn't be the lowest that there is.", "energy_of_that_product_eV": {"r²SCAN+rVV10": -4.45, "rev-vdW-DF2": -3.87, "vdW-DF2": -2.12}, "agreement": "The 3 functionals agree on the sign. They span 2.33 eV, or 52% of r²SCAN+rVV10's value.", "in_r²SCAN+rVV10": {"geometry": {"about": "A bond here is a distance within 0.4 Å of the sum of two covalent radii, or 0.3 Å with H.", "binding": "It is split into CH3In (bonded to the surface's Re) and 2 × CH3 (bonded to the surface's Re). Within the adsorbate 2 In–C bonds opened.", "bonds_to_the_surface": {"adsorbate In (which had bonds to 3 C) to surface Re": {"ang": [2.81, 2.82, 2.83], "bond_index_ICOBI": [0.41, 0.41, 0.4]}, "adsorbate C (which had bonds to 3 H and 1 In) to surface Re": {"ang": [2.31, 2.31, 2.31, 2.32, 2.32, 2.32], "bond_index_ICOBI": [0.31, 0.32, 0.31, 0.31, 0.3, 0.3]}}, "height_of_its_lowest_C_over_the_outermost_Re_ang": 1.66, "its_most_changed_bonds_free_and_adsorbed_ang": {"C–H": [[1.092, 1.124], [1.091, 1.123], [1.089, 1.12], [1.089, 1.12]], "In–C": [[2.169, 2.151]]}, "largest_move_in_the_slab_but_for_H_ang": {"Re": 0.08}, "shortest_distance_to_its_periodic_images_ang": 3.33}, "rVV10's_term_within_the_whole_eV": -0.74, "bader_charges_e": {"net_on_the_adsorbate's_atoms": -0.62, "at_its_closest_bonds_before_and_after": {"adsorbate In (which had bonds to 3 C)": [1.23, 0.64], "adsorbate C (which had bonds to 3 H and 1 In)": [-0.38, -0.53], "surface Re": [-0.08, -0.19]}}, "dipole_of_the_free_adsorbate_debye": 0.01, "work_function_clean_and_covered_eV": [5.11, 4.02], "d_band_centre_of_the_clean_site_from_the_fermi_level_eV": {"Re": -0.39}, "other_relaxed_structures": [{"binding": "It is split into C2H6In (bonded to the surface's Re) and CH3 (bonded to the surface's Re). Within the adsorbate 1 In–C bond opened.", "energy_from_the_same_zero_eV": -3.13}], "structure": {"about": "In Å, from the slab's nearest atom, with z along the outward normal.", "cell_ang": [[11.006, 0.0, 0.0], [-5.503, 9.532, 0.0], [0.0, 0.0, 28.0]], "adsorbate": ["In 5.49 -3.18 2.32", "C -0.01 -1.64 1.64", "H -0.01 -0.60 2.08", "H 0.88 -2.14 2.10", "H -0.90 -2.14 2.10", "C 5.50 -3.17 4.47", "H 4.51 -2.92 4.84", "H 6.22 -2.43 4.82", "H 5.79 -4.15 4.83", "C 5.49 3.14 1.64", "H 4.61 2.64 2.10", "H 6.38 2.64 2.10", "H 5.49 4.18 2.08"], "nearest_atoms_of_the_slab": ["Re 0.00 0.00 0.00", "Re 5.50 4.74 -0.02", "Re 6.92 2.33 0.00", "Re 4.09 2.32 0.00", "Re 1.40 -2.44 -0.01", "Re -1.41 -2.44 -0.01", "Re 4.08 -2.40 0.02", "Re 6.92 -2.40 0.02", "Re 5.50 -4.85 0.04", "Re -2.77 -0.02 -0.04", "Re 2.72 4.74 -0.05", "Re 2.77 -0.02 -0.04", "Re 8.29 4.74 -0.05", "Re 5.50 -0.09 -0.04", "Re 5.50 3.14 -2.09", "Re 0.00 -1.62 -2.09", "Re -1.38 2.34 -0.04", "Re 1.38 2.34 -0.04"]}}, "as_the_other_functionals_relaxed_it": {"rev-vdW-DF2": {"lattice_longer_by_percent": 0.5, "bond_from_its_In_to_Re_ang": 2.83}, "vdW-DF2": {"lattice_longer_by_percent": 3.0, "bond_from_its_In_to_Re_ang": 2.91}}, "orbital_levels_from_the_vacuum_eV": {"about": "An empty level within 1.2 eV of the vacuum is left out.", "r²SCAN+rVV10": {"free_adsorbate": {"highest_filled": -6.04, "lowest_empty": -1.29}}}, "runs_below": "They are those on the slab with its adsorbate, and any that ran out of memory. The references' had like inputs, and are left out with their warnings. The first steps were stopped after six on purpose, which the DFT code can call a failure.", "run_times": ["relaxations with a learned potential, and not DFT (77 atoms): 51 s on one shared H100.", "search for poses with the learned potential PET-MAD-S 1.6.0 and D3 (77 atoms): 1,589 s on 16 vCPUs (AMD EPYC).", "r²SCAN+rVV10 first steps from several poses in the DFT code, 7 runs (77 atoms): 347 to 1,655 s each on 8 vCPUs (AMD EPYC, AMD EPYC 9755, Intel Xeon).", "r²SCAN+rVV10 relaxation, 6 runs (77 atoms): 136 to 1,694 s each on 8 vCPUs (AMD EPYC, AMD EPYC 9755, Intel Xeon).", "run in the DFT code that needed more memory: 758 s on 8 vCPUs (AMD EPYC 9755).", "r²SCAN+rVV10 single point (77 atoms): 924 s on 16 vCPUs (AMD EPYC 9755).", "r²SCAN+rVV10 single point (77 atoms): 316 s on 8 vCPUs (AMD EPYC).", "rev-vdW-DF2 relaxation (77 atoms): 482 s on 8 vCPUs (AMD EPYC 9755).", "rev-vdW-DF2 single point (77 atoms): 282 s on 8 vCPUs (AMD EPYC 9755).", "vdW-DF2 relaxation (77 atoms): 872 s on 8 vCPUs (AMD EPYC 9755).", "vdW-DF2 single point (77 atoms): 235 s on 8 vCPUs (AMD EPYC 9755)."]}